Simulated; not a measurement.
{"material": "amorphous Si₆₀Al₂₅B₁₅ oxynitride with 42% N", "family": "silicate glasses and oxynitrides", "design": {"base": "Si", "second": "Al", "second_percent": 25, "third": "B", "third_percent": 15, "fourth": null, "fourth_percent": 0, "nitrogen": 42}, "nominal_atomic_percent": {"Al": 10.05, "B": 6.03, "N": 25.12, "O": 34.68, "Si": 24.12}, "method": "The learned potential PET-MAD-S 1.6 cooled 6 melts of about 100 atoms (starting temperature 4000 to 4400 K) at 110 to 120 K/ps, with its pressure corrected to DFT's, to 45% of their starting temperature, and then to 300 K in a few ps. r²SCAN+rVV10 then relaxed each glass's atoms and volume at 0 K. Springs kept the hot anions from pairing. So fast a quench leaves more disorder than a real glass has, and the composition may really crystallise or unmix. VASP then calculated the cells in r²SCAN+rVV10 at one k-point, without spin. A learned potential proposes how the ions follow a strain or a field, and directions in which it slides are pinned. That can leave one cell's modulus a fifth too high. The moduli are Voigt's averages, an upper bound. Neighbours are counted within 1.32 times the cation's usual distance to its three nearest anions, and their means are over the cations. The mean bond length averages each kind of bond's median. The formation energy is from the elements' crystals and molecules, with no correction. The electrons' responses are plain r²SCAN's. The spectrum is of independent electrons on a finer mesh, with the empty bands raised by HSE06's shift. Tauc's line is fitted where α is 30,000 to 200,000 per cm, and no gap is given where it ends well below the cells' lowest transitions. The index is at 633 nm, from ε∞ in a finite field, with that spectrum's dispersion.", "check_against_measurements": {"summary": "Against measurements on dense films and bulk glasses of oxides and oxynitrides, this method's mean error, and its root-mean-square error in a change, were: density 1% low and 5% (45 cases); Young's modulus 18% low and 21% (29 cases); index 1% high and 3% (34 cases); dielectric constant κ 3% low and 37% (76 cases); Tauc gap 13% low and 23% (31 cases, and 1 with no value). Over amorphous materials of all sorts, they were 1% high and 2% for 50 bond lengths, and 1% high and 13% for 53 coordination numbers. No formation energy or thermal conductivity was compared.", "properties": {"density": {"bar": "met", "least_change_taken_as_resolved": "12%"}, "Young's modulus": {"bar": "missed, with an error in a change of 21% (23% among films), against a bar of 11% and 64% for predicting no change", "least_change_taken_as_resolved": "26%"}, "refractive index": {"bar": "missed, with an error in a change of 4.1% among films, against a bar of 3.5% and 19% for predicting no change", "least_change_taken_as_resolved": "7%"}, "dielectric constant κ": {"bar": "missed, with an error in a change of 37% (45% among films), against a bar of 15% and 90% for predicting no change", "least_change_taken_as_resolved": "45%"}, "Tauc gap": {"bar": "missed, with an error in a change of 23%, against a bar of 9% and 39% for predicting no change", "least_change_taken_as_resolved": "26%"}, "mean bond length": {"bar": "missed, with an error in a change of 2.7% among films, against a bar of 2% and 22% for predicting no change", "least_change_taken_as_resolved": "4%"}, "mean coordination number": {"bar": "missed, with an error in a change of 13% (15% among films), against a bar of 10% and 69% for predicting no change", "least_change_taken_as_resolved": "17%"}}}, "caution": "Some of these results are doubtful; see the notes after them.", "density_g_per_cm3": {"mean": 2.703, "standard_error": 0.045, "cells": 6}, "youngs_modulus_gpa": {"mean": 134.554, "standard_error": 8.124, "cells": 6}, "refractive_index": {"mean": 1.736, "standard_error": 0.015, "cells": 4}, "static_dielectric_constant": {"mean": 6.271, "standard_error": 0.222, "cells": 4}, "tauc_gap_ev": {"mean": 5.323, "standard_error": 0.221, "cells": 4}, "mean_coordination": {"mean": 3.883, "standard_error": 0.017, "cells": 6}, "mean_bond_length_angstrom": {"mean": 1.693, "standard_error": 0.003, "cells": 6}, "formation_energy_ev_per_atom": {"mean": -2.081, "standard_error": 0.014, "cells": 6}, "neighbours": {"Al": {"N": {"number": 1.833, "median_distance_angstrom": 1.872}, "O": {"number": 2.383, "median_distance_angstrom": 1.813}}, "B": {"N": {"number": 1.861, "median_distance_angstrom": 1.451}, "O": {"number": 1.056, "median_distance_angstrom": 1.391}}, "N": {"Al": {"number": 0.733, "median_distance_angstrom": 1.872}, "B": {"number": 0.447, "median_distance_angstrom": 1.451}, "Si": {"number": 1.88, "median_distance_angstrom": 1.722}}, "O": {"Al": {"number": 0.691, "median_distance_angstrom": 1.813}, "B": {"number": 0.184, "median_distance_angstrom": 1.391}, "Si": {"number": 1.411, "median_distance_angstrom": 1.634}}, "Si": {"N": {"number": 1.958, "median_distance_angstrom": 1.722}, "O": {"number": 2.028, "median_distance_angstrom": 1.634}}}, "spectrum": {"note": "Near and below the gap it includes the defect states that so fast a quench leaves.", "photon_energy_ev": [4.3, 4.8, 5.3, 5.8, 6.3, 6.8, 7.3, 7.8, 8.3], "epsilon_2": [0.0, 0.006, 0.037, 0.202, 0.306, 0.576, 1.026, 1.42, 1.791]}, "notes_on_the_results": {"known_limit": "Over the 6 cells of amorphous Si₆₀Al₂₅B₁₅ oxynitride with 42% N, 3 of the 36 B atoms have only two neighbours. The learned potential's fast quench often leaves such atoms, so boron's coordination here, and the properties that depend on it, needn't be a real glass's.", "remarks": ["HSE06's highest filled and lowest empty levels at Γ, which may be a defect's, lie 4.50, 4.69, 4.58, 4.96 eV apart in the cells. It puts the six levels on each side of the gap 0.96 eV further apart, on average, than r²SCAN does.", "Tauc's line is fitted to the cells' mean r²SCAN spectrum of independent electrons, raised by that much, where α is 30,000 to 200,000 cm⁻¹. α first reaches 10,000 cm⁻¹ at 5.60 eV and 100,000 cm⁻¹ at 6.85 eV.", "The cells' own indices are 1.698, 1.757, 1.728, 1.760, and those cells' mean density is 2.670 g/cm³."]}, "run_times": ["melt and quench on the learned potential PET-MAD-S 1.6, 6 runs (97 to 102 atoms): 4,579 to 5,098 s each on 4 vCPUs (AMD EPYC).", "r²SCAN+rVV10 relaxation in VASP, 6 runs (97 to 102 atoms): 163 to 452 s each on 16 vCPUs (AMD EPYC, Intel Xeon).", "r²SCAN response to a field in VASP, 4 runs (97 to 102 atoms): 535 to 1,234 s each on 16 vCPUs (AMD EPYC, Intel Xeon).", "r²SCAN+rVV10 force constants in VASP, 4 runs (97 to 102 atoms): 358 to 825 s each on 16 vCPUs (AMD EPYC, Intel Xeon).", "r²SCAN+rVV10 elastic constants in VASP, 6 runs (97 to 102 atoms): 483 to 1,062 s each on 16 vCPUs (AMD EPYC, Intel Xeon).", "HSE06 levels in VASP, 4 runs (97 to 102 atoms): 78 to 110 s each on 16 vCPUs (AMD EPYC, Intel Xeon).", "r²SCAN optical spectrum in VASP, 4 runs (97 to 102 atoms): 280 to 363 s each on 16 vCPUs (AMD EPYC, Intel Xeon)."]}